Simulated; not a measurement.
{"formula": "AgMg2InSe4", "space_group": "I-42m", "property": "point defect", "of": {"defect": "F on Se's site"}, "method": {"name": "r²SCAN+rVV10 supercell at one k-point, searched from several starting structures in PBEsol, corrected for its size, and set against HSE06's band edges", "program": "VASP 6.6.1, with our DFT code for the band edges and the permittivity, and pydefect 0.10.1 for the correction", "known_error": "Twenty donors' levels were 0.15 eV from measured ones on average, but the seven deeper than 0.1 eV were 0.4 off and the worst 1.4; formation energies were 0.5 eV off for Schottky and Frenkel pairs, nearly all in halides, and a like calculation of neutral oxygen vacancies was 0.8 eV off."}, "notes": ["Charges from +1 to −1 were calculated, in a supercell of 48 atoms whose images lie 11.2 Å apart. There, at one mean-value k-point, away from Γ, VASP relaxed eleven defect structures with PBEsol, and then, with r²SCAN+rVV10, the best at each charge that the defect held. A relaxation stops, often at its first step in the second functional, once it is predicted to gain under 4 meV more in the first or 8 meV in the second, and that gain is counted. One that runs out of steps may have up to 50 meV left. The size correction (after Kumagai and Oba) uses a static permittivity of 8.0 to 8.3 by axis.", "F₂ is taken as no richer than at 1000 K and 1 bar, and all else is at 0 K.", "Only the nearest neighbours are listed, so longer bonds may be left out.", "The remaining notes are on the crystal's structure and ground state.", "r²SCAN+rVV10 puts Cu's and Ag's filled d levels too high, so such a compound's gap is typically 0.6 to 1.1 eV too narrow, and can close."], "caution": "Some of these results are doubtful; see the notes after them.", "values": {"host_band_gap_eV": 2.21, "stable_charges": null, "transition_levels": [{"charges": "+1/0", "above_valence_band_eV": null, "below_conduction_band_eV": null}, {"charges": "0/-1", "above_valence_band_eV": null, "below_conduction_band_eV": null}], "formation_energy_with_fermi_level_at_valence_band_top_eV": {"+1": 0.67, "0": null, "-1": 3.53}, "formation_energy_with_fermi_level_in_mid_gap_eV": null, "growth_for_these_energies": {"favours_the_defect": "most", "chemical_potentials_from_elements_at_0_K_eV": {"F": -4.6, "Se": -0.54}, "in_equilibrium_with": ["the phases into which the crystal would decompose, in its place", "elemental Ag", "solid MgSe from the Materials Project", "solid MgF₂ from the Materials Project", "solid MgIn₂Se₄ from the Materials Project"]}, "unpaired_electrons": {"+1": 0, "0": 1, "-1": 0}}, "structure": {"cell": {"a": 6.051, "c": 11.708}, "sites": [["Ag", "2a", 0, 0, 0], ["Mg", "4d", 0, 0.5, 0.25], ["In", "2b", 0, 0, 0.5], ["Se", "8i", 0.2457, 0.2457, 0.371]], "relaxed_in": "r²SCAN+rVV10", "starting_structure": "a calculated one from the Alexandria database"}, "ground_state": {"method": "r²SCAN+rVV10", "program": "our DFT code", "energy_above_hull_meV_per_atom": 17, "magnetic_order": "none"}, "notes_on_the_results": {"notes": ["Aligned by the mean electrostatic potential, HSE06's valence-band top lies 0.37 eV below r²SCAN+rVV10's, and its conduction-band bottom 0.17 eV above r²SCAN+rVV10's, whose gap is 1.68 eV with the supercell's settings. Unless it is said below, a deep level stays put while those edges move, so its depth changes by that edge's shift.", "The charges' crossing (+1/−1) lies 1.43 eV above the valence-band top.", "At a charge of +1, it has 2 Mg at 1.92 Å, where Se had 2 Mg at 2.57 Å, 1 In at 2.59 Å and 1 Ag at 2.65 Å (of which 1 Ag is now 3.93 Å away and 1 In is now 3.75 Å away), and lies 0.8 Å off the site. At a charge of −1, it has 2 Mg at 1.90 Å, where Se had 2 Mg at 2.57 Å, 1 In at 2.59 Å and 1 Ag at 2.65 Å (of which 1 Ag is now 3.25 Å away and 1 In is now 3.22 Å away), and lies 1.4 Å off the site, and one In atom has moved 0.8 Å towards the defect's site. At a charge of 0 the defect has the localised electron. 38% of its orbital is on one In, with 38% in all on three Se nearby. The In's 3 bonds to Se, of 2.52 Å, lengthen by between 0.12 and 0.15 Å. The In moves 0.83 Å relative to those neighbours.", "These energies put the crystal 17 meV per atom above its competing phases of other formulas, which is within the functional's error, so it is taken as level with them, which narrows the chemical potentials' range or fixes them.", "The following capture's numbers are only for information, and aren't settled, since the energy of one of its two charges isn't. At a charge of 0 the defect can capture a hole from the valence-band top, which frees 1.34 eV. The atoms then move, by 9.2 amu^½ Å in mass-weighted distance, and give 0.69 eV to phonons, so the emission peaks at 0.65 eV. Of that relaxation, 0.08 eV is the correction for the cell's size, mostly for the ions' polarisation beyond it. The motion and its forces are only those within the cell. By the forces that set off that motion, the phonons' mean energy is 17 meV, and so the Huang–Rhys factor is 40. That makes the band 0.26 eV wide at half its height in the cold, and 0.45 eV at 300 K. The two states' parabolas cross 0.15 eV up, which is the classical barrier to capture without light. Any error in HSE06's gap passes into these energies.", "At a charge of 0 the electron is loosely trapped. In our tests such ones came out up to 1.1 eV deeper than in HSE06, so that charge's energy and levels aren't settled. That charge may be the lowest in mid-gap, so the energy there isn't settled.", "These numbers aren't settled, and are only for information. The charges that came out stable are +1, 0 and −1. With the Fermi level at the valence-band top, the formation energy came out at 2.01 eV at a charge of 0. A localised carrier's energy is from an orbital of the distorted cell without it, and moves with its band edge from r²SCAN to HSE06. Counted from the valence-band top, the runs put the level (+1/0) at 1.34 eV and the level (0/−1) at 1.51 eV. In mid-gap the formation energy came out at 1.78 eV."]}, "run_times": {"this_property": ["Our DFT code, r²SCAN single point, 2 runs (8 atoms): 8 s (75 k-points) and 13 s (200 k-points) on 4 vCPUs (AMD EPYC).", "Our DFT code, r²SCAN single point with band energies, 3 runs (8 atoms): from 8 s (75 k-points, bands at 3 k-points) to 15 s (75 k-points, bands at 49 k-points) on 4 vCPUs (AMD EPYC), summing to 34 s.", "Our DFT code, HSE06 single point (8 atoms, 75 k-points): 34 s on 16 vCPUs (AMD EPYC).", "Our DFT code, r²SCAN DFPT Γ-point phonons, permittivity and Born charges with their ground state (8 atoms, 75 k-points, further k-points of its own for the field's response): 42 s on 16 vCPUs (AMD EPYC).", "pydefect, finite-size charge corrections, 13 runs: 2 to 3 s each on 4 vCPUs (AMD EPYC), summing to 30 s.", "Its runs, timed or not, include those on the perfect crystal, and any on an element, but not those behind its hull of competing phases."]}}